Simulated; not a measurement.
{"formula": "BeO", "space_group": "P6_3mc", "property": "the elastic constants, and the bulk, shear and Young's moduli", "method": {"name": "small strains, starting from the crystal as relaxed in vdW-DF-cx", "program": "VASP 6.6.1", "run_in": "vdW-DF-cx", "as_run": ["VASP strained the relaxed crystal, in vdW-DF-cx."], "in_general": "The cell is strained slightly along each independent direction, its atoms are relaxed, and the elastic constants are read from the stresses, in the ground state's own method and magnetic order. The moduli are Hill's means for a dense polycrystal at 0 K. They say how a perfect crystal gives at first, and nothing of when it yields or breaks. Our DFT code, VASP or ABINIT gives the forces and stresses, and our own scripts fit the constants to them. Outside our DFT code they also relax the atoms, and they correct VASP's stress for its cutoff."}, "notes": ["VASP strained the relaxed crystal, in vdW-DF-cx."], "structure": {"cell": {"a": 2.706, "c": 4.395}, "sites": [["Be", "2b", "1/3", "2/3", 0], ["O", "2b", "1/3", "2/3", 0.3777]], "relaxed_in": "vdW-DF-cx", "starting_structure": "a measured one from the Crystallography Open Database"}, "values": {"bulk_modulus_in_GPa": 207, "shear_modulus_in_GPa": 153, "Young's_modulus_in_GPa": 369}, "notes_on_the_results": {"notes": ["Elastic constants in GPa (atoms relaxed under strains of about 1%, x along a and y in the plane of a and b): C₁₁ = 425, C₁₂ = 116, C₁₃ = 79.9, C₃₃ = 465, C₄₄ = 136.", "A polycrystal, by Hill's mean: bulk modulus 207 GPa, shear modulus 153 GPa, Young's modulus 369 GPa, Poisson's ratio 0.20."]}, "run_times": {"this_calculation": ["The learned potential PET-OMat, finite-difference Hessian to precondition DFT's relaxation, 4 runs (4 atoms): 9 to 10 s each on 4 vCPUs (AMD EPYC), summing to 38 s.", "VASP, vdW-DF-cx relaxation in a fixed cell for the elastic constants, 4 runs (4 atoms, 847 k-points): from 13 s (2 steps) to 47 s (3 steps) on 16 vCPUs (AMD EPYC), summing to 1.7 min.", "Together these used 29 vCPU-minutes."]}}